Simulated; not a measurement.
{"formula": "AlICl6", "space_group": "P2_1", "property": "point defect", "of": {"defect": "interstitial Al"}, "method": {"name": "r²SCAN+rVV10 supercell at one k-point, searched from several starting structures in PBEsol, corrected for its size, and set against HSE06's band edges", "program": "VASP 6.6.1, with our DFT code for the band edges and the permittivity, and pydefect 0.10.1 for the correction", "known_error": "This sort of defect wasn't checked systematically, but donors' levels deeper than 0.1 eV were 0.4 eV from measured ones on average, and anion vacancies' 0.6 eV; formation energies were 0.5 eV off for Schottky and Frenkel pairs, nearly all in halides, and a like calculation of neutral oxygen vacancies was 0.8 eV off."}, "notes": ["Each charge's spin was chosen in PBEsol, at a k-point that splits degenerate levels, so a higher one may be the true one. Only a few of its possible places were calculated, so a lower one may have been missed. Only the nearest neighbours are listed, so longer bonds may be left out.", "The remaining notes are on the crystal's structure and ground state.", "The gap of a halide in r²SCAN+rVV10 is typically 25 to 35% too narrow, by our tests.", "With spin–orbit coupling a gap in r²SCAN+rVV10 is usually too narrow, so it needn't be nearer the real one than the gap without."], "caution": "Some of these results are doubtful; see the notes after them.", "structure": {"cell": {"a": 6.052, "b": 10.849, "c": 6.981, "beta": 97.88}, "sites": [["Al", "2a", 0.0867, 0, 0.0215], ["I", "2a", 0.4856, 0.3422, 0.3062], ["Cl", "2a", 0.1888, 0.1272, 0.8224], ["Cl", "2a", 0.1932, 0.8138, 0.9521], ["Cl", "2a", 0.1998, 0.04, 0.315], ["Cl", "2a", 0.2005, 0.3868, 0.4915], ["Cl", "2a", 0.2778, 0.4924, 0.0007], ["Cl", "2a", 0.3053, 0.714, 0.4681]], "relaxed_in": "r²SCAN+rVV10", "starting_structure": "a measured one from the Crystallography Open Database"}, "values": {"stable_charges": null, "transition_levels": null, "formation_energy_with_fermi_level_at_valence_band_top_eV": null, "formation_energy_with_fermi_level_in_mid_gap_eV": null}, "ground_state": {"method": "r²SCAN+rVV10", "program": "our DFT code", "energy_above_hull_meV_per_atom": 9, "magnetic_order": "none"}, "notes_on_the_results": {"notes": ["Charges from +3 to −1 were calculated, in a supercell of 48 atoms whose images lie 9.8 Å apart. There, at one k-point, VASP relaxed nine defect structures with PBEsol, and then, with r²SCAN+rVV10, the best at each charge that the defect held. A relaxation stops, often at its first step in the second functional, once it is predicted to gain under 4 meV more in the first or 8 meV in the second, and that gain is counted. One that runs out of steps may have up to 50 meV left. The size correction (after Kumagai and Oba) uses a static permittivity of 4.1 to 7.1 by axis.", "The band edges are HSE06's, by our DFT code, 3.4 eV apart. Aligned by the mean electrostatic potential, HSE06's valence-band top lies 0.61 eV below r²SCAN+rVV10's, and its conduction-band bottom 0.29 eV above r²SCAN+rVV10's, whose gap is 2.52 eV with the supercell's settings. These values leave out spin–orbit coupling, which narrows the ground state's gap by 0.12 eV. Unless it is said below, a deep level stays put while those edges move, so its depth changes by that edge's shift.", "The defect's levels aren't settled, since at a charge of +1, 0 and −1 the whole cell rearranged. Started from the same rearrangement, the perfect supercell gains nothing that matters in PBEsol, so the rearrangement is the defect's own, and reaches too far for this cell.", "The study goes on without counting those runs of the defect, so none of the numbers below is settled. That leaves no calculated state at a charge of 0 and −1, though one there may be stable. It may lie far lower, so any formation energy below may be far too high, and any charge beyond those that were calculated is a guess. As the Fermi level rises through the gap, the defect's charge goes from +3 to +2, then +1, then 0. (+3/+2) lies 0.35 eV above the valence-band top and 3.07 eV below the conduction-band bottom. (+2/+1) isn't settled: at a charge of +1, a state that holds its electron may be missing. (+1/0) isn't settled: at a charge of +1, a state that holds its electron may be missing. It isn't known whether the defect can turn negative. But one of the defect's orbitals is on the border between those that move with their band edge and those that don't, which leaves its formation energy and its level (+3/+2) unsettled.", "At a charge of +3, it has 4 Cl at 2.14 to 2.21 Å. At a charge of +2, with one unpaired electron and 73% of the atoms' spin on two I and one Cl, it has 4 Cl at 2.11 to 2.22 Å.", "Formation energy, not settled: 5.25 eV with the Fermi level in mid-gap (1.48 eV at the valence-band top and 8.18 eV or less at the conduction-band bottom), under the conditions of growth that favour the defect most, with a chemical potential, counted from the element at 0 K, of −7.06 eV for Al, in equilibrium with I₂ gas at 1000 K and 1 bar and solid AlCl₃ from the Materials Project. By these energies the crystal can't form from Cl₂ and I₂ at 1000 K and 1 bar (−1.20 eV for Cl and −1.06 eV for I), so, of the growths that its competing phases allow, the one that needs the least of those gases is taken, whether or not it is the best. These energies put the crystal 9 meV per atom above its competing phases, which is within the functional's error, so the chemical potentials are those at which those phases coexist.", "At a charge of +3 the defect can capture an electron from the conduction-band bottom, which frees 3.07 eV. Its luminescence isn't settled, since its level (+3/+2) turns on whether one of its orbitals moves with a band edge, which is in doubt, so these numbers are only for information. The atoms then move, by 4.2 amu^½ Å in mass-weighted distance, and give 0.89 eV to phonons, so the emission peaks at 2.18 eV. Of that relaxation, 0.18 eV is the correction for the cell's size, mostly for the ions' polarisation beyond it. The motion and its forces are only those within the cell. By the forces that set off that motion, the phonons' mean energy is 33 meV, and so the Huang–Rhys factor is 27. That makes the band 0.41 eV wide at half its height in the cold, and 0.54 eV at 300 K. The two states' parabolas cross 1.3 eV up, which is the classical barrier to capture without light. Any error in HSE06's gap passes into these energies.", "At a charge of +1, 0 and −1 at least one starting structure didn't settle, or rearranged the whole cell, and is left out. Not every starting structure settled in the search for a distortion that traps an electron at a charge of +3, so a lower state at a charge of +2 may have been missed.", "These further numbers aren't settled. States at a charge of +1, 0 and −1 aren't counted, since the whole cell rearranged. If they are counted, then by r²SCAN+rVV10's own states, at +3, +2, +1, 0 and −1, (+2/+1) lies 0.94 eV above the valence-band top, (+1/0) lies 1.28 eV above the valence-band top and (0/−1) lies 1.46 eV above the valence-band top. The formation energy in mid-gap is then 3.80 eV, under the conditions of growth that favour the defect most. At a charge of +2 the search for a trapped electron found one that is bound by 3.65 eV, but its level reached the gap's other edge, where this method can't follow it."]}, "run_times": {"this_property": ["Our DFT code, r²SCAN single point (16 atoms, 24 k-points): 13 s on 4 vCPUs (Intel Xeon).", "Our DFT code, r²SCAN single point (16 atoms, 90 k-points): 26 s on 16 vCPUs (Intel Xeon).", "Our DFT code, r²SCAN single point with band energies (16 atoms, 24 k-points, bands at 79 k-points): 21 s on 16 vCPUs (Intel Xeon).", "Our DFT code, r²SCAN single point with band energies, 2 runs (16 atoms): 25 s (48 k-points, bands at 4 k-points) and 28 s (24 k-points, bands at 15 k-points) on 4 vCPUs (Intel Xeon).", "Our DFT code, HSE06 single point with band energies (16 atoms, 24 k-points, bands at 3 k-points): 2.2 min on 16 vCPUs (Intel Xeon).", "Our DFT code, r²SCAN DFPT Γ-point phonons, permittivity and Born charges with their ground state (16 atoms, 40 k-points, 192-point k-mesh for the field's response in a reduced basis): 22 min on 16 vCPUs (Intel Xeon).", "pydefect, finite-size charge corrections, 21 runs: 2 to 3 s each on 4 vCPUs, summing to 52 s.", "Its runs, timed or not, include those on the perfect crystal, and any on an element, but not those behind its hull of competing phases."]}}